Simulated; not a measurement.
{"film": "amorphous In–Zn oxide (In:Zn = 1:3)", "defect": "one added H", "method": "Plane-wave PAW DFT in VASP 6.6.1, with the potentials In_d, Ga_d_GW, Zn, O and H, at 450 eV, in a periodic amorphous cell of about 72 metal atoms, made self-consistent at the one k-point (¼, ¼, ¼). Each run begins with a rough one in PBEsol, which in a charged cell gives a BRMIX warning, as it starts from neutral atoms. Every run is a single point at a structure that r²SCAN relaxed in our DFT code, in a cell that a learned potential had quenched. A defect's structure is a minimum from a search about one site. It needn't be the lowest there, nor its charge the stable one. The cell has one defect for about 100 O, and a uniform background cancels any charge. Its O are matched to the perfect film's by the least movement, which also names any vacant site, and a distance from the defect is from the nearest of that site and its H. r²SCAN and LAK are meta-GGAs, and HSE06 is a screened hybrid. A shift is a core electron's binding energy, as XPS sees it, less its element's mean in the perfect cell. An initial-state shift has no hole, and is that of the depth of r²SCAN's 1s level, for the metals too. A shift with the hole comes from the cost in total energy of taking an electron from one atom's O 1s, In 3d, Ga 2p or Zn 2p shell and out of the cell, while the valence electrons relax, without spin, and the atoms and the other core electrons are held. That cost less the 1s level's depth is set against its mean over eight O, or two atoms of that metal, drawn at random from the perfect cell, and the difference is added to the initial-state shift. A defect's cell is aligned with the perfect one on the levels of the half of the atoms that lie furthest from the defect. The atoms described are any hydroxyl's O, the nearest metal to any H on metal and, where electrons are trapped, the nearby metal or pair of metals whose spheres gain most s electrons in r²SCAN. Beside an H, those must also match the metals that hold the electrons in our DFT code. If that leaves no O or no metal, the most changed one is added, which is that within 4 Å whose 1s level the defect moves most, up or down. In, Ga and Zn count as bonded to O within 2.65, 2.35 and 2.5 Å, and to H within 2.45, 2.2 and 2.25, and H to O within 1.3.", "film's_making": "The film is modelled by 7 cubic, periodic and stoichiometric cells of 153 atoms, with no surface and no hydrogen of their own. A learned potential cooled each from a melt, at 30 K/ps from 1,900 to 700 K, at no pressure. Most compositions were cooled more slowly, but those like this one then tend to crystallise. 3 more of this film's cells were dropped for beginning to crystallise. r²SCAN relaxed the cells to zero pressure, though a cube keeps a shear stress of about 1 GPa, and aged them: it put a vacancy (neutral, and +2) or a proton at each O, or a hydride beside each metal atom, relaxed, undid that and relaxed again, and kept any form that was over 0.04 eV lower with no O–O or metal–metal bond. A wider search can still find lower ones. A sputtered or ALD film isn't made so, and its structure may differ.", "known_errors": "An initial-state shift can have the wrong sign beside a defect: in our first 450 or so defects, r²SCAN's hole added 0.4 to 1.0 eV at a hydroxyl, and took 0.3 to 1.0 eV from a metal with trapped electrons, 0.2 ± 0.1 from a hydride's metal and 0.1 ± 0.2 from an O beside a vacancy. Beside a charged defect that was alone, with no free carriers, the shifts would be roughly 0.2 eV higher for each positive charge and lower for each negative one, which can be 100% of them, and that isn't added. The few drawn atoms leave the zero of the shifts with a hole unsure by about 0.04 eV, or 8% of a shift of 0.5 eV. In five defects' cells, a cutoff of 600 eV or four k-points moved r²SCAN's shifts by at most 0.01 eV, or 2% of their mean size. Between gases, such shifts were within about 5% of those of PySCF with all electrons, though each metal had only two or three gases. No larger cell was tried, and no second code has repeated a film.", "lab_check": "Against hydroxyls' measured O 1s shifts in eight crystalline hydroxides and oxyhydroxides, r²SCAN's were 14% (0.16 eV) off on average, mostly too small, which passes our bar of 25%. LAK's and HSE06's were 12% off. In amorphous InGaZnO₄, ZnGa₂O₄ and ZnAl₂O₄, seven separations of O 1s from a metal's line, less the same in that metal's own oxide, were 92% (0.23 eV) off in r²SCAN, which misses that bar, though the sources themselves scatter by 0.1 to 0.3 eV. The shifts of metal–metal bonds in GaSe and InSe had the right sign and were 33% too small, but are too few for a test. No shift at a vacancy or a hydride was checked.", "series": "XPS shifts: added H atoms in amorphous In–Zn oxide (In:Zn = 1:3)", "cell": {"name": "cell 6, site 104", "atoms_with_no_defect": "In18 Zn54 O81", "side_Å": 12.46, "film's_density_g/cm³": 6.03}, "charge": "+1", "hydrogen_is": "a hydroxyl", "atoms_within_4_Å_of_the_defect_or_described_below,_by_their_numbers_in_this_cell,_xyz_in_Å": "H 153: 0.00 0.00 0.00; O 98: 0.76 0.26 0.59; O 100: -0.90 -0.77 -1.16; Zn 18: 0.36 -2.21 -0.70; Zn 71: 1.19 -0.97 2.03; In 17: 0.66 2.26 1.09; O 94: 2.00 -1.31 -1.44; In 5: 2.00 0.75 -1.98; Zn 56: -2.75 -0.43 -0.87; O 99: -1.12 2.77 -0.21; O 102: 1.49 -2.51 0.88; O 142: 1.52 2.53 -0.96; Zn 53: -0.63 -0.45 -3.08; O 104: -0.57 -1.47 2.91; O 126: -0.94 1.68 2.72; O 113: 0.30 1.30 -3.26; Zn 44: -2.14 -1.98 1.98; Zn 64: 3.17 -1.78 0.08; O 91: -3.57 0.67 0.60; In 0: -0.20 3.09 -2.19; Zn 55: -2.98 2.34 -0.46; Zn 49: -0.56 0.18 3.85", "about_this_form": ["A wider search in r²SCAN has since found a lower form at this site and charge.", "The film doesn't go back once this defect is undone, so its changes include a lasting rearrangement."], "atoms": [{"line": "O 1s of atom 98", "is": "a hydroxyl's O", "neighbours_(and_how_many_O_each_metal_has)": "Zn at 1.94 Å (4 O), In at 2.06 Å (6 O); H at 0.999 Å", "from_the_defect_Å": 1.0, "in_the_perfect_film": "Zn at 1.93 Å (4 O), Zn at 1.93 Å (4 O), In at 2.02 Å (4 O)", "moved_from_there_Å": 0.32, "initial-state_shift_in_r²SCAN_eV": 0.08, "of_which_the_change_from_the_perfect_film_eV": 0.42, "shift_with_the_hole_eV": {"r²SCAN": 0.83, "LAK": 0.95, "HSE06": 0.82}}, {"line": "Zn 2p of atom 44", "is": "the most changed metal within 4 Å", "neighbours": "O at 1.87, 1.89 and 1.90 Å; nearest metal Zn at 2.72 Å", "from_the_defect_Å": 3.52, "in_the_perfect_film": "O at 1.95, 1.96, 1.97 and 2.05 Å; nearest metal Zn at 2.95 Å", "moved_from_there_Å": 0.5, "initial-state_shift_in_r²SCAN_eV": 0.88, "of_which_the_change_from_the_perfect_film_eV": 0.77, "shift_with_the_hole_eV": {"r²SCAN": 0.6, "LAK": 0.62, "HSE06": 0.67}}], "other_atoms_within_4_Å": {"columns": "the atom (and its neighbours), its distance from the defect in Å, its initial-state shift in r²SCAN, and the change in that from the perfect film, in eV", "rows": ["O 100 (Zn3, was Zn4) 1.66 -0.27 0.00", "Zn 18 (4 O) 2.35 -0.01 0.18", "Zn 71 (4 O) 2.54 -0.18 0.13", "In 17 (6 O, was 4 O) 2.59 -0.38 -0.40", "O 94 (InZn3) 2.79 -0.08 0.00", "In 5 (5 O) 2.91 -0.16 -0.07", "Zn 56 (4 O) 2.91 0.17 0.25", "O 99 (In2Zn2, was InZn3) 2.99 -0.32 -0.13", "O 102 (Zn4) 3.05 -0.05 0.06", "O 142 (In3Zn) 3.10 -0.19 -0.21", "Zn 53 (4 O) 3.18 -0.09 0.07", "O 104 (Zn4) 3.31 0.10 0.24", "O 126 (In2Zn2, was InZn2) 3.33 0.35 0.50", "O 113 (In3Zn) 3.52 0.14 0.07", "Zn 64 (4 O) 3.64 -0.22 0.09", "O 91 (InZn3) 3.68 0.15 0.18", "In 0 (5 O, was 6 O) 3.79 -0.10 -0.07", "Zn 55 (4 O) 3.82 -0.06 0.25", "Zn 49 (3 O) 3.89 0.92 0.10"]}, "initial-state_shifts_in_r²SCAN_of_the_cell's_80_O_other_than_a_hydroxyl's": {"mean_change_from_the_perfect_film_of_the_9_within_4_Å_eV": 0.08, "greatest_eV": {"here": 0.73, "at_the_same_sites_in_the_perfect_film": 0.8}, "number_over_+0.8_eV": {"here": 0, "at_the_same_sites_in_the_perfect_film": 1}}, "rough_addition_to_the_shifts_beside_the_defect_if_it_were_alone,_with_no_background_or_free_carriers,_as_a_point_charge_in_the_film's_calculated_static_permittivity_eV": 0.2, "mean_seconds_for_one_hole_on_16_vCPUs,_with_the_last_two_starting_from_r²SCAN's_orbitals": {"the start in PBEsol": 164, "r²SCAN": 270, "LAK": 364, "HSE06": 1408}, "run_times": ["r²SCAN ground state, with core levels and field gradients, in VASP, 2 runs (153 to 154 atoms): 411 to 536 s each on 16 vCPUs (Intel Xeon).", "single points with a core hole in r²SCAN, then LAK, then HSE06, in VASP, 2 runs (154 atoms): 1,958 to 2,459 s each on 16 vCPUs (Intel Xeon).", "LAK ground state, with core levels and field gradients, in VASP (154 atoms): 496 s on 16 vCPUs (Intel Xeon).", "HSE06 ground state, with core levels and field gradients, in VASP (154 atoms): 1,838 s on 16 vCPUs (Intel Xeon)."]}